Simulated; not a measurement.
{"material": "Al0.67Sc0.33N with B on 8.33% of the cation sites, as a (0001) film at +1% biaxial strain", "series": ["Wurtzites with 4 B on cation sites, in a cell of 48 formula units, as a film at +1% strain: the host changes", "Al0.67Sc0.33N with 4 B on cation sites, in a cell of 48 formula units, as a film: the strain changes", "Al0.67Sc0.33N with 4 X on cation sites, in a cell of 48 formula units, as a film at +1% strain: the element X changes", "Al0.67Sc0.33N with n B on cation sites, in a cell of 48 formula units, as a film at +1% strain: the number n changes"], "method": "Plane-wave PAW DFT in our DFT code, with static nuclei, in a neutral periodic cell of 48 formula units, Al28Sc16B4N48. Structures were searched with the learned potential PET-MAD, which also proposed the steps, and relaxed on r²SCAN+rVV10's forces at the k-point (¼, ¼, ¼). Values in r²SCAN, PBEsol and LDA are each relaxed again in that functional, on its own lattice, and HSE06's are single points on the r²SCAN+rVV10 structures. Energies, gaps and charges are taken on four k-points that include Γ, after a search for lower electronic states, which also tries spin in the main method, and in the others if the gap is narrow. A gap is between the last filled and the first empty level there, a defect's included. The smooth cutoff is centred at 570 eV, or 510 eV in HSE06. The film is a bulk cell with no surfaces, whose plane is held at this strain from the same composition's stress-free wurtzite phase (positive is tensile). Its height is free. The cations are in one fixed quasi-random arrangement. Coordinations are Hoppe's effective ones, with their weighted bond lengths. The dopants' and vacancies' sites aren't searched again in the reversed state, so it can differ in energy.", "known_errors": ["The checks against measurements give mean differences, for r²SCAN+rVV10 unless another method is named. Our marks were set beforehand. A value's is in brackets, and changes between compositions or stresses have to be within 50% of their size, with 80% going the right way.", "The polarisation, against the remanent one of AlScN, AlBN, AlYN, AlGdN, GaScN and ZnMgO films: 7% off on 15 values (mark 10%); the changes are 37% off; 6 of 6 go the right way. This met our marks.", "The steepest slope of a uniform reversal's energy against its polarisation, in stress-free cells, against alloy films' coercive fields: 4.0 times as large on 9 values (mark 50%). This missed our marks. In clamped AlScN it's 6 times. Films switch by nuclei and moving walls.", "That slope's relative changes, against those of coercive fields: the changes are 39% off; 12 of 14 go the right way. This met our marks.", "Barriers have no measured values. Other dopants weren't checked, nor the effects of vacancies.", "VASP's r²SCAN+rVV10 differs by 1% on 6 barriers (of 228 meV per formula unit on average).", "In undoped crystals, on 24 barriers (of 409 meV per formula unit on average), the differences from the RPA are 3% for r²SCAN+rVV10, 4% for r²SCAN, 8% for PBEsol, 4% for LDA and 2% for HSE06.", "The free path is searched twice, the second time harder, and the lower sound one is kept. ", "Our DFT code warns that the Berry phases' mesh is coarse, but 2×2×4 k-points changed 7 polarisations by 0.2% at most.", "Another quasi-random arrangement of the dopants changed 12 uniform barriers by 4% on average, and 19 meV per formula unit at most."], "starting_state": {"r²SCAN+rVV10": {"a_A": 3.278, "c_A": 4.856, "c_over_a": 1.481, "mean_u": 0.4081, "least_and_most_buckling_of_a_column_A": [-0.09, 0.77], "volume_per_cation_site_A3": 22.59, "by_element": {"Al": {"coordination": 4.0, "bond_A": 1.909, "bader_charge_e": 2.49}, "Sc": {"coordination": 4.1, "bond_A": 2.099, "bader_charge_e": 1.89}, "B": {"coordination": 2.9, "bond_A": 1.512, "bader_charge_e": 2.24}, "N": {"coordination": 3.2, "bond_A": 1.85, "bader_charge_e": -2.27}}, "mean_stress_in_the_plane_GPa": 2.8}, "gap_eV": {"r²SCAN+rVV10": 2.69, "HSE06": 3.55}}, "uniform_reversal": {"by the layered hexagonal structure": {"motion": "Each buckled layer flattens, and buckles the other way.", "no_band_to_a_reversed_state": "In r²SCAN+rVV10 the reversed state had 1 of its 24 columns turn back. It ended with a mean buckling of 0.37 Å the reversed way, 3 columns flat, and its atoms 0.22 Å rms sideways from their sites."}}, "run_times": ["one route's r²SCAN+rVV10 relaxations and elastic bands in our DFT code, with starts and steps from PET-MAD (96 atoms): 279 s on 8 vCPUs (AMD EPYC).", "r²SCAN+rVV10 single points in our DFT code, with a search for lower electronic states and Bader charges (96 atoms): 166 s on 16 vCPUs (Intel Xeon).", "the phases, bands and saddle relaxed again in r²SCAN, in our DFT code, with steps from PET-MAD (96 atoms): 95 s on 8 vCPUs (AMD EPYC).", "r²SCAN single points in our DFT code, with a search for lower electronic states (96 atoms): 153 s on 16 vCPUs (Intel Xeon).", "the phases, bands and saddle relaxed again in PBEsol, in our DFT code, with steps from PET-MAD (96 atoms): 116 s on 8 vCPUs (AMD EPYC).", "PBEsol single points in our DFT code, with a search for lower electronic states (96 atoms): 69 s on 16 vCPUs (Intel Xeon).", "the phases, bands and saddle relaxed again in LDA, in our DFT code, with steps from PET-MAD (96 atoms): 318 s on 8 vCPUs (Intel Xeon).", "LDA single points in our DFT code, with a search for lower electronic states (96 atoms): 62 s on 16 vCPUs (Intel Xeon).", "HSE06 single points in our DFT code, with a search for lower electronic states (96 atoms): 21 s on one H100."]}